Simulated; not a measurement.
{"formula": "YRhO3", "space_group": "Pnma", "property": "elastic stiffness", "method": {"name": "r²SCAN, from the stresses under strains of about 1% with the atoms relaxed, at 0 K", "program": "dft", "known_error": "In our tests of r²SCAN on semiconductors and insulators without moments, the bulk modulus was typically 6% from the measured one (167 crystals), and the shear modulus 4%, mostly too high (57)."}, "notes": ["The constants are the independent ones, in Voigt's notation, with x along a and y in the plane of a and b.", "The first three moduli are a polycrystal's, as Hill's means of Reuss's and Voigt's bounds, and they give the sound speeds and the Debye temperature. The hydrostatic bulk modulus is a single crystal's, in the limit of zero pressure. The minimum conductivity is Cahill's estimate of what vibrations alone would carry in the same solid fully disordered, at high temperature, and isn't the crystal's.", "An elastically stable crystal can still have unstable vibrations.", "The remaining notes are on the crystal's structure and ground state.", "In our tests on compounds of Rh, Ir, Pd, Pt or Au with oxygen or a halogen, the gap in r²SCAN was typically 30 to 50% narrower than HSE06's, which may itself be too wide."], "values": {"bulk_modulus_GPa": 206, "shear_modulus_GPa": 77.6, "young_modulus_GPa": 207, "poisson_ratio": 0.33, "elastically_stable": true, "elastic_constants_GPa": {"C11": 376, "C12": 152, "C13": 199, "C22": 309, "C23": 122, "C33": 267, "C44": 43.5, "C55": 130, "C66": 84.6}, "density_g_per_cm3": 6.99, "hydrostatic_bulk_modulus_GPa": 201, "bulk_modulus_bounds_GPa": [201, 211], "shear_modulus_bounds_GPa": [71.5, 83.6], "universal_anisotropy_index": 0.89, "bulk_over_shear_modulus": 2.65, "young_moduli_along_x_y_z_GPa": [213, 237, 155], "linear_compressibilities_along_x_y_z_per_TPa": [0.59, 2.0, 2.4], "longitudinal_sound_speed_km_per_s": 6.65, "transverse_sound_speed_km_per_s": 3.33, "mean_sound_speed_km_per_s": 3.74, "debye_temperature_K": 494, "minimum_lattice_thermal_conductivity_W_per_m_K": 1.5}, "structure": {"cell": {"a": 5.751, "b": 7.586, "c": 5.227}, "sites": [["Y", "4c", 0.0836, 0.25, 0.4705], ["Rh", "4a", 0, 0, 0], ["O", "4c", 0.4489, 0.25, 0.6317], ["O", "8d", 0.1907, 0.5615, 0.6775]], "relaxed_in": "r²SCAN", "starting_structure": "a calculated one from the Materials Project"}, "ground_state": {"method": "r²SCAN", "program": "dft", "energy_above_hull_meV_per_atom": 0, "magnetic_order": "none"}, "run_times": {"this_property": ["r²SCAN relaxation in a fixed cell for the elastic constants, 7 runs (20 atoms, 90 k-points): from 26 s (2 steps) to 70 s (5 steps) on 4 vCPUs (Intel Xeon), summing to 5.8 min."]}}